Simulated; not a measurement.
{"series": "Ions by the loss of H from AlHEtₙ, in the gas", "what_changes": "the number of Et ligands, n", "about": "These values are gathered from the members' own records, and the series may have further members that aren't given here. A pair of members is compared in the methods that have both. The methods disagree on it if two put it in opposite orders, each by more than any stated margin, and it's otherwise too close to tell if one is within that margin. Signs are counted likewise. A percentage is null where the mean size is within the margin. Agreement between methods doesn't show that they're right.", "quantities": [{"quantity": "the threshold at 0 K of dissociative attachment, with the electron on what is lost, in eV", "methods_and_checks": ["A threshold is the least energy that an electron has to bring for the parts at rest, with no barrier or resonance calculated, and a negative one means that the step gives out energy. Single points in PySCF, in a triple-zeta basis with diffuse functions (quadruple zeta for CCSD(T)), on ωB97X-D3(BJ) structures, with a shared spin–orbit shift and, unless the value is vertical, zero-point energy. A member may never have been made. Each ion has the lowest form that any start reached. Other isomers weren't searched for, and may lie lower. Thresholds of attachment aren't checked against measurements."], "members": [{"member": "e⁻ + AlH → Al + H⁻", "ωB97M-V": 2.35, "PBE0-D3(BJ)": 2.3, "r²SCAN-D4": 2.22, "B2GP-PLYP-D3(BJ)": 2.45, "CCSD(T)": 2.34}, {"member": "e⁻ + AlHEt → AlEt + H⁻", "ωB97M-V": 1.12, "PBE0-D3(BJ)": 1.47, "r²SCAN-D4": 1.57, "B2GP-PLYP-D3(BJ)": 1.47, "CCSD(T)": 1.25}, {"member": "e⁻ + AlHEt2 → AlEt2 + H⁻", "ωB97M-V": 2.91, "PBE0-D3(BJ)": 2.8, "r²SCAN-D4": 2.75, "B2GP-PLYP-D3(BJ)": 3.0, "CCSD(T)": 2.89}], "agreement": {"margin": 0.05, "all methods": {"on_each_member's_sign": {"agree": 3, "disagree": 0}, "on_each_pair's_order": {"agree": 3, "disagree": 0}}, "PBE0-D3(BJ) against ωB97M-V": {"on_each_member's_sign": {"agree": 3, "disagree": 0}, "on_each_pair's_order": {"agree": 3, "disagree": 0}, "mean_difference": 0.0633, "mean_absolute_difference_as_percent_of_the_mean_size": 8.0, "mean_absolute_difference_in_changes_between_members_as_percent_of_their_mean_size": 25.7}, "r²SCAN-D4 against ωB97M-V": {"on_each_member's_sign": {"agree": 3, "disagree": 0}, "on_each_pair's_order": {"agree": 3, "disagree": 0}, "mean_difference": 0.0533, "mean_absolute_difference_as_percent_of_the_mean_size": 11.6, "mean_absolute_difference_in_changes_between_members_as_percent_of_their_mean_size": 34.1}, "B2GP-PLYP-D3(BJ) against ωB97M-V": {"on_each_member's_sign": {"agree": 3, "disagree": 0}, "on_each_pair's_order": {"agree": 3, "disagree": 0}, "mean_difference": 0.18, "mean_absolute_difference_as_percent_of_the_mean_size": 8.5, "mean_absolute_difference_in_changes_between_members_as_percent_of_their_mean_size": 14.5}, "CCSD(T) against ωB97M-V": {"on_each_member's_sign": {"agree": 3, "disagree": 0}, "on_each_pair's_order": {"agree": 3, "disagree": 0}, "mean_difference": 0.0333, "mean_absolute_difference_as_percent_of_the_mean_size": 2.5, "mean_absolute_difference_in_changes_between_members_as_percent_of_their_mean_size": 8.4}}}, {"quantity": "the threshold at 0 K of dissociative ionisation, in eV", "methods_and_checks": ["A threshold is the least energy that an electron has to bring for the parts at rest, with no barrier or resonance calculated, and a negative one means that the step gives out energy. Single points in PySCF, in a triple-zeta basis with diffuse functions (quadruple zeta for CCSD(T)), on ωB97X-D3(BJ) structures, with a shared spin–orbit shift and, unless the value is vertical, zero-point energy. A member may never have been made. Each ion has the lowest form that any start reached. Other isomers weren't searched for, and may lie lower. The check that follows covers only the members that are marked as within it. On 16 measured thresholds of dissociative ionisation (of halomethanes, three hydrides and three carbonyls), ωB97M-V is off by a mean of 0.25 eV (2.1%), which passes the limit of 3% that was set beforehand, as do its trends."], "members": [{"member": "e⁻ + AlH → Al⁺ + H + 2 e⁻", "ωB97M-V": 8.77, "PBE0-D3(BJ)": 8.97, "r²SCAN-D4": 9.06, "B2GP-PLYP-D3(BJ)": 8.84, "CCSD(T)": 9.02}, {"member": "e⁻ + AlHEt → AlEt⁺ + H + 2 e⁻", "ωB97M-V": 9.31, "PBE0-D3(BJ)": 9.38, "r²SCAN-D4": 9.5, "B2GP-PLYP-D3(BJ)": 9.36, "CCSD(T)": 9.54}, {"member": "e⁻ + AlHEt2 → AlEt2⁺ + H + 2 e⁻", "ωB97M-V": 9.57, "PBE0-D3(BJ)": 9.46, "r²SCAN-D4": 9.58, "B2GP-PLYP-D3(BJ)": 9.5, "CCSD(T)": 9.68}], "agreement": {"margin": 0.05, "all methods": {"on_each_member's_sign": {"agree": 3, "disagree": 0}, "on_each_pair's_order": {"agree": 3, "disagree": 0}}, "PBE0-D3(BJ) against ωB97M-V": {"on_each_member's_sign": {"agree": 3, "disagree": 0}, "on_each_pair's_order": {"agree": 3, "disagree": 0}, "mean_difference": 0.0533, "mean_absolute_difference_as_percent_of_the_mean_size": 1.4, "mean_absolute_difference_in_changes_between_members_as_percent_of_their_mean_size": 38.8}, "r²SCAN-D4 against ωB97M-V": {"on_each_member's_sign": {"agree": 3, "disagree": 0}, "on_each_pair's_order": {"agree": 3, "disagree": 0}, "mean_difference": 0.163, "mean_absolute_difference_as_percent_of_the_mean_size": 1.8, "mean_absolute_difference_in_changes_between_members_as_percent_of_their_mean_size": 35.0}, "B2GP-PLYP-D3(BJ) against ωB97M-V": {"on_each_member's_sign": {"agree": 3, "disagree": 0}, "on_each_pair's_order": {"agree": 3, "disagree": 0}, "mean_difference": 0.0167, "mean_absolute_difference_as_percent_of_the_mean_size": 0.7, "mean_absolute_difference_in_changes_between_members_as_percent_of_their_mean_size": 17.5}, "CCSD(T) against ωB97M-V": {"on_each_member's_sign": {"agree": 3, "disagree": 0}, "on_each_pair's_order": {"agree": 3, "disagree": 0}, "mean_difference": 0.197, "mean_absolute_difference_as_percent_of_the_mean_size": 2.1, "mean_absolute_difference_in_changes_between_members_as_percent_of_their_mean_size": 17.5}}}, {"quantity": "the threshold at 0 K of dissociative attachment, with the electron on what remains, in eV", "methods_and_checks": ["A threshold is the least energy that an electron has to bring for the parts at rest, with no barrier or resonance calculated, and a negative one means that the step gives out energy. Single points in PySCF, in a triple-zeta basis with diffuse functions (quadruple zeta for CCSD(T)), on ωB97X-D3(BJ) structures, with a shared spin–orbit shift and, unless the value is vertical, zero-point energy. A member may never have been made. Each ion has the lowest form that any start reached. Other isomers weren't searched for, and may lie lower. Thresholds of attachment aren't checked against measurements."], "members": [{"member": "e⁻ + AlH → Al⁻ + H", "ωB97M-V": 2.8, "PBE0-D3(BJ)": 2.38, "r²SCAN-D4": 2.32, "B2GP-PLYP-D3(BJ)": 2.66, "CCSD(T)": 2.62}, {"member": "e⁻ + AlHEt2 → AlEt2⁻ + H", "ωB97M-V": 2.64, "PBE0-D3(BJ)": 2.51, "r²SCAN-D4": 2.59, "B2GP-PLYP-D3(BJ)": 2.61, "CCSD(T)": 2.53}], "agreement": {"margin": 0.05, "all methods": {"on_each_member's_sign": {"agree": 2, "disagree": 0}, "on_each_pair's_order": {"agree": 0, "disagree": 1}}, "PBE0-D3(BJ) against ωB97M-V": {"on_each_member's_sign": {"agree": 2, "disagree": 0}, "on_each_pair's_order": {"agree": 0, "disagree": 1}, "mean_difference": -0.275, "mean_absolute_difference_as_percent_of_the_mean_size": 10.1, "mean_absolute_difference_in_changes_between_members_as_percent_of_their_mean_size": 181.3}, "r²SCAN-D4 against ωB97M-V": {"on_each_member's_sign": {"agree": 2, "disagree": 0}, "on_each_pair's_order": {"agree": 0, "disagree": 1}, "mean_difference": -0.265, "mean_absolute_difference_as_percent_of_the_mean_size": 9.7, "mean_absolute_difference_in_changes_between_members_as_percent_of_their_mean_size": 268.8}, "B2GP-PLYP-D3(BJ) against ωB97M-V": {"on_each_member's_sign": {"agree": 2, "disagree": 0}, "on_each_pair's_order": {"agree": 0, "disagree": 0, "too_close_to_tell": 1}, "mean_difference": -0.085, "mean_absolute_difference_as_percent_of_the_mean_size": 3.1, "mean_absolute_difference_in_changes_between_members_as_percent_of_their_mean_size": 68.7}, "CCSD(T) against ωB97M-V": {"on_each_member's_sign": {"agree": 2, "disagree": 0}, "on_each_pair's_order": {"agree": 1, "disagree": 0}, "mean_difference": -0.145, "mean_absolute_difference_as_percent_of_the_mean_size": 5.3, "mean_absolute_difference_in_changes_between_members_as_percent_of_their_mean_size": 43.7}}}]}